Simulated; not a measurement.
{"formula": "Mn5SnO8", "space_group": "C2", "property": "Bader charges", "method": {"name": "r²SCAN+U (U = 1.7 eV on Mn), with Bader's analysis of the density", "program": "our DFT code", "known_error": "In our tests on over 100 crystals, our DFT code's and VASP's mean charges of an element differed by 0.01 e in the median, and by about 0.3 e at most, in perchlorates, where our DFT code's match a calculation with all the electrons."}, "notes": ["Sites are numbered by element in the order of the structure's list, and are given only where an element's atoms differ by 0.05 e or more.", "A Bader charge is not an oxidation state: in a salt it's usually smaller, and in an alloy it also counts how the atoms share the space.", "Our own script averages the atoms' charges, and gives any maximum of the density on a bond between two like atoms of a non-metal or metalloid to those atoms.", "The values leave out spin–orbit coupling.", "The remaining notes are on the crystal's structure and ground state.", "In our tests on oxides, the gap in r²SCAN with a U missed measured ones by 0.5 eV on average, and was about as often too wide as too narrow.", "r²SCAN+U can choose the wrong magnetic order, or give one to a crystal that really has none."], "caution": "The crystal's structure or ground state is in some doubt; see the notes after the results.", "values": {"mean_charges_e": {"Mn": 1.64, "Sn": 2.36, "O": -1.32}, "charges_of_unlike_sites_e": {"Mn1": 1.5, "Mn2": 1.55, "Mn3": 1.79}, "mean_basin_volumes_Å3": {"Mn": 9.4, "Sn": 13.5, "O": 13.2}}, "structure": {"cell": {"a": 8.49, "b": 8.601, "c": 6.148, "beta": 132.31}, "sites": [["Mn", "2a", 0, 0, 0], ["Mn", "4c", 0.006, 0.3819, 0.7483], ["Mn", "4c", 0.2412, 0.1397, 0.7362], ["Sn", "2b", 0, 0.7748, 0.5], ["O", "4c", 0.0233, 0.1358, 0.7513], ["O", "4c", 0.0235, 0.6337, 0.2652], ["O", "4c", 0.2402, 0.4064, 0.2339], ["O", "4c", 0.2398, 0.3595, 0.7238]], "relaxed_in": "r²SCAN+U (U = 1.7 eV on Mn)", "starting_structure": "a calculated one from the Materials Project"}, "ground_state": {"method": "r²SCAN+U", "program": "our DFT code", "energy_above_hull_meV_per_atom": 81, "magnetic_order": "antiferromagnetic"}, "notes_on_the_results": {"notes": ["The remaining notes are on the crystal's structure and ground state.", "Another structure of this formula, one built by analogy in space group R-3m, lies 45 meV per atom below the crystal."]}, "run_times": {"this_property": ["Our DFT code, r²SCAN+U single point with Bader charges (28 atoms, 256 k-points, spin-polarised): 97 s on 16 vCPUs (AMD EPYC)."]}}